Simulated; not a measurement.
{"property": "migration barrier, by several methods", "host": "GeO2", "host_structure": "α-quartz", "defect": "interstitial B", "charge": 3, "unpaired_electrons": 0, "definition": "The highest point of the lowest path that was found on which the guest can travel without end in at least one direction, counted from the defect's lowest form (a form is a relaxed local minimum), at a fixed charge and spin. As for diffusion in equilibrium, the path needn't pass through that form, though a guest that starts there has to get out of it first. The guest may take a host atom's site while that atom stays beside it (within 3.3 Å for the lowest form, unless the path has a lower one, and about 4.7 Å on the way, or 0.3 Å more in the larger cell). It leaves out the energy to form the defect, and any trapping at others. That path is r²SCAN's, for travel along [0 0 1]. A rough first look in r²SCAN tried the charges +3, +1 and −1. This one was taken as the lowest of those over part of the gap. It needn't be the stable one at a given Fermi level.", "in_every_method": "The structures are r²SCAN's, in fixed supercells on the host's r²SCAN lattice, and the other methods' values are at those. A method shares the doubts of those that it builds on. There is no zero-point, thermal or spin–orbit term, and the two functionals have no added dispersion term. The values are for supercells with no spin polarisation, and a state with opposite moments on two parts of the defect can be lower. A charged cell has a uniform background, and no correction, which would nearly cancel in a barrier.", "check_against_measurements": "The only measured barriers of interstitials in oxides were of H, Li and He in TiO₂, SnO₂ and In₂O₃. The methods agreed far better with each other than with those. The search can miss a lower form or path, which no later method would mend, and a measured barrier can include trapping or be along a harder direction.", "methods": [{"method": "r²SCAN", "program": "dft", "how": "Plane-wave PAW DFT, on the host's r²SCAN lattice, with the supercell fixed and all atoms free. Forms were relaxed from many starts and joined by climbing-image elastic bands, in r²SCAN at 420 eV, in 72 sites with one mean-value k-point. The search then went on from its low forms and hops in 243 sites with the Γ point. In all it took 226 relaxations and 190 bands in r²SCAN. r²SCAN's barrier is from single points on the deciding structures, at 520 eV with one mean-value k-point. Those runs were made earlier, and aren't among the times below.", "known_error": "It missed 5 measured barriers in oxides by 0.42 eV on average (at worst 1.16 too low).", "doubts": ["Some of these results are doubtful; see the notes after them."], "barrier_eV": 0.91, "notes_on_the_results": {"doubts": ["r²SCAN's barrier changed by +0.32 eV from the smaller supercell to the larger, so it may not be converged in the cell's size."]}}, {"method": "HSE06", "program": "dft", "how": "r²SCAN's value, plus the change from r²SCAN to HSE06 in self-consistent single points, in 72 sites at 520 eV with one mean-value k-point.", "known_error": "It missed 5 measured barriers in oxides by 0.44 eV on average (at worst 1.17 too low).", "doubts": ["Some of these results are doubtful; see the notes after them."], "barrier_eV": 0.83, "notes_on_the_results": {"doubts": ["r²SCAN's value in the smaller cell, where this and the later corrections are taken, differs from the larger cell's by 0.32 eV."]}}, {"method": "RPA+ on r²SCAN's orbitals", "program": "dft", "how": "r²SCAN's value, plus the change from r²SCAN to exact exchange with random-phase correlation and a local short-range correction, evaluated once on r²SCAN's orbitals. That is for the whole cell of 72 sites at 500 eV, without the cores' correlation, at the one k-point (½, ½, 0).", "known_error": "It missed 5 measured barriers in oxides by 0.47 eV on average (at worst 1.16 too low). Another k-point moved its change by up to 0.24 eV in a test with a small gap, and by 0.03 or less in four others.", "barrier_eV": 0.84, "each_run_with_its_scf": ["13.4 minutes on 32 vCPUs, with 20 GiB", "17.5 minutes on 32 vCPUs, with 20 GiB"]}, {"method": "RPA+ on HSE06's orbitals", "program": "dft", "how": "HSE06's value, plus the change from HSE06 to exact exchange with random-phase correlation and a local short-range correction, evaluated once on HSE06's orbitals. That is for the whole cell of 72 sites at 500 eV, without the cores' correlation, at the one k-point (½, ½, 0).", "known_error": "It missed 5 measured barriers in oxides by 0.47 eV on average (at worst 1.16 too low). Other k-points moved its change by up to 0.05 eV in five hops in Si and Ge.", "barrier_eV": 0.84, "each_run_with_its_scf": ["19.3 minutes on 32 vCPUs, with 24 GiB", "17.9 minutes on 32 vCPUs, with 24 GiB"]}, {"method": "CCSD(T) embedded in RPA+", "program": "dft", "how": "The value in RPA+ on HSE06's orbitals, plus the change when coupled cluster with singles, doubles and perturbative triples replaces it for a region around the defect, in the same cell and at the same k-point. It keeps about 8 to 11 virtual natural orbitals for each occupied one, with an MP2 correction for more. The rest of the crystal stays in RPA+.", "known_error": "It missed 5 measured barriers in oxides by 0.46 eV on average (at worst 1.13 too low). A larger region or more virtual orbitals moved it by up to 0.03 eV in five simple closed-shell hops.", "why_null": "It wasn't run, since a region of whole shells, with all the nearest neighbours of the atoms that change, would have over about 48 occupied orbitals, the limit that was set for these machines' memory.", "barrier_eV": null}], "structures": {"about": "r²SCAN's places in the smaller cell, in Å, of the atoms near the change, at the minimum and then at the saddle, where like atoms are paired by nearness. The saddle needn't lie beside the minimum, so the arrows needn't show a single hop, and an atom's periodic image may be nearer to the guest than the place that is shown.", "unit_cell_ang": [[4.986, 0.0, 0.0], [-2.493, 4.318, 0.0], [0.0, 0.0, 5.677]], "supercell_ang": [[9.973, 0.0, 0.0], [-4.986, 8.637, 0.0], [0.0, 0.0, 11.354]], "atoms": ["B 0.00 0.00 0.00 → -1.53 -1.07 -1.20", "O -3.19 -1.47 -2.57 → -2.57 -1.59 -2.21", "O -3.21 -0.65 0.14 → -2.57 -0.61 -0.18", "O -0.22 -3.00 -0.86 → -0.51 -2.13 -0.68", "Ge 0.05 -1.76 -2.00 → 0.87 -0.99 -1.25", "O 1.26 -0.33 0.35 → 1.77 -0.68 0.17", "O -0.58 -0.31 -1.20 → -0.61 -0.08 -1.70", "O -0.83 0.71 0.96 → -0.71 0.84 1.15", "O 1.60 -1.51 -2.71 → 1.78 -1.39 -2.65", "Ge -2.66 0.93 0.53 → -2.34 1.05 0.68", "Ge -2.65 -3.05 -3.02 → -2.36 -3.20 -3.16", "Ge -4.25 -1.06 -1.22 → -4.05 -1.08 -1.21", "Ge -0.03 -3.70 0.75 → -0.20 -3.40 0.70", "O -0.90 -2.61 -3.45 → -0.73 -2.95 -3.63", "O -0.78 -5.23 0.34 → -0.71 -4.93 0.11", "O -2.75 -4.13 -1.68 → -2.75 -4.22 -1.81", "O -2.66 1.97 -0.85 → -2.72 2.03 -0.71", "Ge 2.42 0.99 0.71 → 2.48 0.84 0.72", "O -5.24 -2.39 -0.74 → -5.04 -2.33 -0.64", "O -5.24 0.28 -1.70 → -4.99 0.19 -1.81", "Ge -1.67 -5.42 -1.17 → -1.70 -5.48 -1.22", "O -0.87 -2.75 1.95 → -0.98 -2.71 2.08", "O -3.37 1.53 1.99 → -3.33 1.35 2.04", "O 2.34 -3.98 -1.74 → 2.21 -3.96 -1.77", "Ge 0.02 1.39 2.56 → 0.08 1.39 2.64", "O -3.37 -3.68 -4.47 → -3.37 -3.51 -4.51", "O 1.62 -3.83 1.26 → 1.49 -3.51 1.07", "Ge 2.47 -2.99 -3.16 → 2.44 -2.93 -3.17", "O -3.11 -1.44 3.00 → -3.29 -1.52 3.04", "O -3.22 -0.74 -5.53 → -3.27 -0.66 -5.54", "O 2.30 1.85 -0.79 → 2.30 1.83 -0.72", "O 1.59 1.83 2.02 → 1.74 1.54 2.13", "O -3.38 -3.65 1.11 → -3.39 -3.72 1.21", "O -5.90 -2.67 -3.73 → -5.84 -2.72 -3.56", "O -3.46 1.53 -3.63 → -3.38 1.58 -3.73", "O -5.97 0.56 1.26 → -5.81 0.59 1.10", "O -0.66 -5.72 -2.57 → -0.67 -5.84 -2.58"]}, "run_times": ["r²SCAN single point, in the DFT code, 2 runs (73 atoms): 7 to 10 s each on 16 vCPUs (AMD EPYC).", "HSE06 single point, in the DFT code, 2 runs (73 atoms): 33 to 38 s each on 16 vCPUs (AMD EPYC).", "RPA+ single point on r²SCAN's orbitals, in the DFT code, 2 runs (73 atoms): 804 to 1,051 s each on 32 vCPUs (AMD EPYC).", "RPA+ single point on HSE06's orbitals, in the DFT code, 2 runs (73 atoms): 1,077 to 1,162 s each on 32 vCPUs (AMD EPYC)."]}